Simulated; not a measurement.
{"formula": "MgHf2Co2Ir2Al", "space_group": "P-4m2", "property": "magnetic ground state among collinear orders", "method": {"name": "r²SCAN", "program": "dft", "known_error": "On metals of V to Ni other than oxides and halides in our tests, it told rightly whether a magnet has a net moment or is an antiferromagnet in 82 of 96, made strong magnets' net moments 14% too large on average, and gave moments to 13 of 22 that have no magnetic order. Its competing phases and elements may have used any of our builds. Put on one zero, their energies agreed within 0.13 meV per atom in nine of ten, but about one magnetic run in fifty ended in another state."}, "notes": ["The moments are spins alone, and a site's is that within a sphere whose radius is about 0.4 of its atom's shortest bond.", "The values with spin–orbit coupling rest on a further run, with no atom moved and the spins started along c. All the others leave it out.", "r²SCAN puts the magnetic metals Cr, Fe and Co too low in energy beside many of their compounds, so one that has been made can seem unstable, most of all where that element is among its competing phases.", "Plain r²SCAN's moments in the antiferromagnetic metals that we tested were about right where the measured ones are large, but 1 to 2 μB too high where those are about 2 μB or less. Plain r²SCAN also gives moments, small or large, to many metals that have no magnetic order."], "caution": "Some of these results are doubtful; see the notes after them.", "structure": {"cell": {"a": 4.402, "c": 6.227}, "sites": [["Mg", "1a", 0, 0, 0], ["Hf", "1b", 0.5, 0.5, 0], ["Hf", "1d", 0, 0, 0.5], ["Co", "2g", 0, 0.5, 0.2561], ["Ir", "2g", 0, 0.5, 0.7436], ["Al", "1c", 0.5, 0.5, 0.5]], "relaxed_in": "r²SCAN", "starting_structure": "a calculated one from the Open Quantum Materials Database"}, "values": {"magnetic_order": "antiferromagnetic", "kind_of_order_is_decided_in_this_method": true, "net_moment_μB_per_formula_unit": 0.0, "site_moments_μB": {"Co": [1.29, -1.29], "Ir": [0.08, -0.08]}, "with_spin_orbit": {"sizes_of_spin_moments_μB": {"Co": 1.29}}, "without_it_on_the_same_k_points": {"sizes_of_spin_moments_μB": {"Co": 1.28}}, "list_of_orders": [{"order": "the ground state's order (spins opposed in half of the Co–Co pairs at 4.35 Å, all at 4.40 Å, half at 4.46 Å and none at 6.23 Å)", "energy_meV_per_magnetic_atom": -33}, {"order": "spins opposed in all of the Co–Co pairs at 4.35 Å, none at 4.40 Å, all at 4.46 Å and none at 6.23 Å", "energy_meV_per_magnetic_atom": -33}, {"order": "spins opposed in half of the Co–Co pairs at 4.35 Å, all at 4.40 Å, half at 4.46 Å and 1/3 at 6.23 Å", "energy_meV_per_magnetic_atom": -1.3}, {"order": "parallel spins", "energy_meV_per_magnetic_atom": 0}]}, "ground_state": {"method": "r²SCAN", "program": "dft", "energy_above_hull_meV_per_atom": 15}, "notes_on_the_results": {"notes": ["By their coarse meshes of k-points, the list's energies can be several meV off.", "Spins are opposed in half of the Co–Co pairs at 4.35 Å and in all at 4.40 Å. The spins form alternating (110) layers, 3.1 Å apart.", "This is the lowest state found from nine collinear starts. The list's distances and energies, per Co, are from rougher runs with fewer k-points, on the structure relaxed from parallel spins. With the full k-points, and relaxed only where that promised a gain, this state lies 35 meV per Co below parallel spins. Relaxing this order promised next to no gain, so its structure is the one to which the parallel start relaxed. The list leaves out further states, from +13.6 up."]}}